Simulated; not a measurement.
{"formula": "CsTa3O6(SeO3)2", "space_group": "P-3m1", "property": "point defect", "of": {"defect": "Cr on Ta's site", "site": ["Ta", "2d", "1/3", "2/3", 0.3016]}, "method": {"name": "r²SCAN supercell at one k-point, searched from several starting structures in PBEsol, corrected for its size, and set against HSE06's band edges", "program": "VASP 6.6.1, with our DFT code for the band edges and the permittivity, and pydefect 0.10.1 for the correction", "known_error": "Twenty-nine levels of Ti to Cu, nearly all in tetrahedral semiconductors, were 0.2 eV from measured ones on average, but both in gaps of over 3.5 eV were 0.8 too high; formation energies were 0.5 eV off for Schottky and Frenkel pairs, nearly all in halides, and a like calculation of neutral oxygen vacancies was 0.8 eV off."}, "notes": ["The band edges are HSE06's, by our DFT code, 4.1 eV apart. Aligned by the mean electrostatic potential, HSE06's valence-band top lies 0.71 eV below r²SCAN's, and its conduction-band bottom 0.29 eV above r²SCAN's, whose gap is 3.14 eV with the supercell's settings. These values leave out spin–orbit coupling, which narrows the ground state's gap by 0.08 eV. Unless it is said below, a deep level stays put while those edges move, so its depth changes by that edge's shift.", "Only the nearest neighbours are listed, so longer bonds may be left out.", "The remaining notes are on the crystal's structure and ground state.", "In a wide-gap oxide of Ti, V, Nb, Ta, Mo or W, the gap in r²SCAN is typically 0 to 15% below the measured edge of absorption, by our tests."], "caution": "Some of these results are doubtful; see the notes after them.", "values": {"stable_charges": null, "transition_levels": null, "formation_energy_with_fermi_level_at_valence_band_top_eV": null, "formation_energy_with_fermi_level_in_mid_gap_eV": null}, "structure": {"cell": {"a": 5.549, "c": 10.662}, "sites": [["Cs", "1a", 0, 0, 0], ["Ta", "1b", 0, 0, 0.5], ["Ta", "2d", "1/3", "2/3", 0.3016], ["Se", "2d", "1/3", "2/3", 0.7501], ["O", "6i", 0.1658, 0.8342, 0.3918], ["O", "6i", 0.4925, 0.5075, 0.8233]], "relaxed_in": "r²SCAN", "starting_structure": "a measured one from the Crystallography Open Database"}, "ground_state": {"method": "r²SCAN", "program": "our DFT code", "energy_above_hull_meV_per_atom": 0, "magnetic_order": "none"}, "notes_on_the_results": {"notes": ["Charges from +2 to −3 were calculated, in a supercell of 54 atoms whose images lie 9.6 Å apart. There, at one mean-value k-point, away from Γ, VASP relaxed 30 defect structures with PBEsol, and then, with r²SCAN, the best at each charge that the defect held. A relaxation stops, often at its first step in the second functional, once it is predicted to gain under 4 meV more in the first or 8 meV in the second, and that gain is counted. One that runs out of steps may have up to 50 meV left. The size correction (after Kumagai and Oba) uses a static permittivity of 8 to 61 by axis. Of two sites it is on the one that is lowest at a charge of +1, by 1.31 eV in PBEsol. Its other charges were started only there, and on another site its levels may differ.", "The defect's levels aren't settled, since at a charge of −3 a run didn't finish or didn't settle.", "The study goes on without counting those runs of the defect, so none of the numbers below is settled. That leaves no calculated state at a charge of −3, though one there may be stable. It may lie far lower, so any formation energy below may be far too high, and any charge beyond those that were calculated is a guess. As the Fermi level rises through the gap, the defect's charge goes from +2 to +1, then −2. (+2/+1) lies 0.28 eV above the valence-band top and 3.87 eV below the conduction-band bottom. (+1/−2) lies 1.75 eV above the valence-band top and 2.39 eV below the conduction-band bottom. It takes more than one electron at once (negative U), and there the charge 0 lies 0.28 eV higher and −1 lies 0.25 eV higher. At a charge of +2 the hole has a wide orbital made of the band's own states, so that hole's energy is counted from the valence-band top, and moves with it from r²SCAN to HSE06.", "At a charge of +1, it has 6 O at 1.64 to 2.16 Å, where Ta had 6 O at 1.88 to 2.14 Å. At a charge of +2, with one unpaired electron, it has 6 O at 1.64 to 2.14 Å, where Ta had 6 O at 1.88 to 2.14 Å. At a charge of −2, with three unpaired electrons and 92% of the atoms' spin on one Cr, it has 6 O at 1.90 to 2.07 Å, where Ta had 6 O at 1.88 to 2.14 Å.", "Formation energy, not settled: 0.29 eV with the Fermi level in mid-gap (−1.09 eV at the valence-band top and −3.85 eV at the conduction-band bottom), under the conditions of growth that favour the defect most, with chemical potentials, counted from the elements at 0 K, of −4.44 eV for Cr and −8.27 eV for Ta, in equilibrium with O₂ gas at 1000 K and 1 bar, solid Cr₂O₃ from the Materials Project and solid CsCr(SeO₃)₂ (structure by analogy). Where the energy is below zero, the defect would form until it had moved the Fermi level.", "At a charge of +1 the defect can capture an electron from the conduction-band bottom, which frees 2.11 eV. Its luminescence isn't settled, since its levels aren't, so these numbers are only for information. The atoms then move, by 4.4 amu^½ Å in mass-weighted distance, and give 1.14 eV to phonons, so the emission peaks at 0.97 eV. Of that relaxation, 0.40 eV is the correction for the cell's size, mostly for the ions' polarisation beyond it. The motion and its forces are only those within the cell. By the forces that set off that motion, the phonons' mean energy is 75 meV, and so the Huang–Rhys factor is 15. That makes the band 0.69 eV wide at half its height in the cold, and 0.73 eV at 300 K. The two states' parabolas cross 0.21 eV up, which is the classical barrier to capture without light. Any error in HSE06's gap passes into these energies. This capture is at the level (+1/0), 2.03 eV above the valence-band top and 2.11 eV below the conduction-band bottom. That isn't among the levels above, since the state at a charge of 0 misses being stable by 0.28 eV where it comes nearest. In that state, with one unpaired electron and 79% of the atoms' spin on one Cr, it has 6 O at 1.63 to 2.13 Å, where Ta had 6 O at 1.88 to 2.14 Å.", "Where Cr has a partly filled d or f shell, its levels are less sure, since r²SCAN misplaces such a shell. That near the valence-band top, and at so high a charge, (+2/+1) may not lie in the gap at all, given the error of the correction for the cell's size."]}, "run_times": {"this_property": ["Our DFT code, r²SCAN single point (18 atoms, 48 k-points): 10 s on 4 vCPUs (Intel Xeon).", "Our DFT code, HSE06 single point with band energies (18 atoms, 36 k-points, bands at 1 k-point): 47 s on 16 vCPUs (AMD EPYC).", "Our DFT code, r²SCAN single point with band energies (18 atoms, 81 k-points, bands at 4 k-points): 12 s on 4 vCPUs (Intel Xeon).", "Our DFT code, r²SCAN DFPT Γ-point phonons, permittivity and Born charges with their ground state (18 atoms, 48 k-points, further k-points of its own for the field's response): 40 s on 16 vCPUs (AMD EPYC).", "pydefect, finite-size charge corrections, 32 runs: 2 to 3 s each on 4 vCPUs (AMD EPYC), summing to 76 s.", "Its runs, timed or not, include those on the perfect crystal, and any on an element, but not those behind its hull of competing phases."]}}